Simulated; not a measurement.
{"formula": "Y4Co2Pd", "space_group": "Cm", "property": "orbital make-up of the electronic states", "method": {"name": "r²SCAN, with Löwdin's projections of the states", "program": "our DFT code", "known_error": "In our tests on 61 crystals, our DFT code and VASP agreed within 0.05 eV on a centre and 1 point on a share nine times in ten, but another choice of orbitals often changes a share by 10 to 60% of itself, and typically moves a centre by 0.1 eV, or by 0.3 for an early metal's d and 0.7 for a metal's p."}, "notes": ["Our DFT code projects the states on free atoms' orbitals, made orthogonal by Löwdin's method, and our own script averages over energy, so counts and shares are approximate.", "A shell's centre is the mean energy of the middle 80% of its filled states, over all its element's atoms, and its marks are the means around their 10% and 90% points. Its count includes its share of the bonds, so a formally empty shell has one too.", "Energies are from the Fermi level, and states are counted down to −12 eV, or −17 for Y 4d. A shell may have gaps between its marks, so its centre is a mean and needn't be a level. Weight in a distant band can pull a mark far out, and the centre too.", "Densities of states are of both spins, and are converged to about 5%, except beside narrow peaks and in dips. Those at the Fermi level are averaged over about 0.1 eV, so beside a steep edge they take in its tail.", "The rest of the states lies in shells that aren't named, such as most elements' outer s, or in no orbital, as between the atoms. Most metals' empty p shells aren't projected on, so their neighbours' counts and shares take in part of that weight.", "The d shell of Y is wide enough to take in part of the neighbours' states, so its weight in the filled states and at the Fermi level can be too high.", "The remaining notes are on the crystal's structure and ground state.", "r²SCAN puts the magnetic metals Cr, Fe and Co too low in energy beside many of their compounds, so one that has been made can seem unstable, most of all where that element is among its competing phases.", "r²SCAN can give a metal moments that are too large, or that the real one lacks, and can choose the wrong order."], "structure": {"cell": {"a": 11.128, "b": 8.365, "c": 7.545, "beta": 109.81}, "sites": [["Y", "2a", 0.0045, 0, 0.0316], ["Y", "2a", 0.0089, 0, 0.5072], ["Y", "2a", 0.5, 0, 1], ["Y", "2a", 0.5075, 0, 0.5312], ["Y", "4b", 0.221, 0.2478, 0.8761], ["Y", "4b", 0.238, 0.2717, 0.3737], ["Co", "2a", 0.7749, 0, 0.1366], ["Co", "2a", 0.8121, 0, 0.6886], ["Co", "4b", 0.4391, 0.276, 0.7297], ["Pd", "2a", 0.2849, 0, 0.6329], ["Pd", "2a", 0.2932, 0, 0.1755]], "relaxed_in": "r²SCAN", "starting_structure": "a calculated one from the Alexandria database"}, "values": {"filled_shells": {"Y 4d": {"electrons_per_atom": 2.0, "centre_eV": -1.71, "lower_mark_eV": -3.7, "upper_mark_eV": -0.3}, "Co 3d": {"electrons_per_atom": 7.9, "centre_eV": -1.9, "lower_mark_eV": -3.3, "upper_mark_eV": -0.7}, "Pd 4d": {"electrons_per_atom": 9.3, "centre_eV": -3.56, "lower_mark_eV": -4.0, "upper_mark_eV": -2.6}}, "states_at_the_fermi_level_per_eV_per_atom": 0.69, "mean_states_per_eV_per_atom_in_ranges_from_the_fermi_level": {"−1.5 to 0 eV": 1.04, "−0.3 to 0 eV": 0.84, "0 to 0.3 eV": 0.6, "0 to 1.5 eV": 1.06}, "shares_at_the_fermi_level_percent": {"Y 4d": 55, "Co 3d": 23, "Pd 4d": 2, "the rest": 20}, "states_at_the_fermi_level_per_eV_per_atom_of_its_element": {"Y 4d": 0.66, "Co 3d": 0.56, "Pd 4d": 0.087}}, "ground_state": {"method": "r²SCAN", "program": "our DFT code", "energy_above_hull_meV_per_atom": 102, "magnetic_order": "antiferromagnetic"}, "notes_on_the_results": {"notes": ["Within 1.5 eV of the Fermi level the density of states, per eV and atom and averaged over about 0.1 eV, is highest (1.59) at −1.25 eV. It stays above half of that from −2.68 to −0.68 eV, which reaches beyond those 1.5 eV. Within 1.5 eV of the Fermi level it is lowest (0.57) at +0.15 eV."]}, "run_times": {"this_property": ["Our DFT code, r²SCAN single point with density of states (28 atoms, 100 k-points, 700-point k-mesh for the density of states, spin-polarised): 19 min on 16 vCPUs (Intel Xeon)."]}}